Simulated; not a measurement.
{"formula": "ZnSb2O6", "space_group": "P4_2/mnm", "property": "the gap's shift by zero-point motion and by warming, and its slope", "method": {"name": "the gap with temperature, starting from the crystal as relaxed in r²SCAN", "program": "ABINIT 10.8.3; the learned potential PET-OMAD; our DFT code; the learned potential PET-MAD", "settings": {"functional": "PBEsol"}, "run_in": "PBEsol", "by_quantity": ["band gap: r²SCAN's gap plus its shift to 300 K, by PBEsol's harmonic phonons, and in part a learned potential's expansion of a structure that it relaxed and DFT didn't", "slope of the gap with temperature, zero-point shift of the gap: PBEsol's harmonic phonons, and in part a learned potential's expansion of a structure that it relaxed and DFT didn't"], "in_general": "Second-order perturbation theory (Allen, Heine and Cardona, non-adiabatic) shifts the ground state's band edges by PBEsol's or r²SCAN's harmonic phonons, corrected for long polar waves. Thermal expansion comes from a learned potential, which relaxes the crystal itself, and its effect from the ground state's method. Anharmonicity, spin–orbit coupling and excitons are omitted. PBE's zero-point shifts mostly lie within 25% of measured ones (Miglio and others, 2020), and slopes are usually too gentle. A run that names no functional takes r²SCAN where the tool allows that for the crystal, and otherwise PBEsol. In our tests on 15 crystals, r²SCAN's zero-point shifts were 40% over measured ones at the median. PBEsol's shifts are ABINIT's or Quantum ESPRESSO 7.5's, with our own pseudopotentials. r²SCAN's are VASP's, from displaced supercells. Our scripts join the sums and work out α, the expansion, supercells' force constants and, outside ABINIT, the longest waves."}, "structure": {"cell": {"a": 4.682, "c": 9.294}, "sites": [["Zn", "2a", 0, 0, 0], ["Sb", "4e", 0, 0, 0.3322], ["O", "4f", 0.3111, 0.3111, 0], ["O", "8j", 0.3007, 0.3007, 0.3267]], "relaxed_in": "r²SCAN", "starting_structure": "a measured one from the Crystallography Open Database"}, "values": {"zero-point_shift_of_the_gap_in_meV": -327, "shift_of_the_gap_at_300_K_from_the_static_crystal's_in_meV": -392, "change_of_the_gap_with_temperature_near_300_K_in_meV/K": -0.451, "change_of_the_gap_with_temperature_near_300_K_at_a_fixed_lattice_in_meV/K": -0.363, "zero-point_shift_of_the_gap_at_a_fixed_lattice_in_meV": -278, "shift_of_the_gap_at_300_K_at_a_fixed_lattice_in_meV": -331, "band_gap_at_300_K_in_eV": 1.26, "Fröhlich_coupling_α_of_the_more_strongly_coupled_carrier": 3.1, "electronic_permittivity_in_PBEsol": 4.6, "static_permittivity_in_PBEsol": 12.1, "mean_energy_of_the_polar_phonons_in_PBEsol_in_meV": 65}, "notes_on_the_results": {"notes": ["The gap with temperature, by the non-adiabatic theory of Allen, Heine and Cardona in ABINIT, with PBEsol's electrons and harmonic phonons in the ground state's own cell. Between the ground state's band edges PBEsol has a gap of 0.94 eV.", "At a fixed lattice, zero-point motion moves the valence edge (at a point near k = (0.43, 0, 0)) by +196 meV and the conduction edge (at Γ) by −82, and so the gap by −278. At 300 K these are +243, −88 and −331 meV.", "For comparison, the long-range field of polar phonons alone would bind a hole by 202 meV (α = 3.1, with ⟨√m⟩² = 2.5 electron masses), and an electron by 59 meV (α = 0.91, with ⟨√m⟩² = 0.21 electron masses). That is Fröhlich's αħω, with ε∞ = 4.6, ε₀ = 12.1 and a mean polar phonon of 65 meV.", "The phonons' mean energy is 48 meV. The atoms' root mean square displacements along one axis at 0 and 300 K are, in pm: O 5.4 and 7.6; Zn 4.1 and 7.6; Sb 2.8 and 5.2.", "The thermal expansion is by the quasi-harmonic approximation to first order, in the learned potential PET-OMAD, on a structure that the potential relaxed and DFT didn't. Put on the ground state's own cell, it changes the volume by +0.73% at 0 K and +0.95% at 300 K, by which temperature it has changed a by +0.39% and c by +0.17%. In r²SCAN that moves the gap by −49 and −61 meV, with a slope of −0.088 meV/K near 300 K. A second learned potential, PET-MAD, gives its own expansion, likewise of a structure that it relaxed, by which the gap in r²SCAN moves by −52 and −64 meV, with a slope of −0.094 meV/K. Such potentials' expansions are typically 10 to 20% off measurement, and they often err on which axis expands more.", "In all, the gap lies −327 meV from the static crystal's at 0 K, and −392 meV at 300 K. Near 300 K it changes by −0.451 meV/K: −0.363 by vibrations and −0.088 by expansion. With r²SCAN's static gap of 1.65 eV, that leaves 1.26 eV at 300 K.", "The phonons were calculated on one mesh, 3×3×2, and interpolated to 16×16×8, with ABINIT's correction for longer polar waves. Halving the finer mesh moves the shifts at 0 and 300 K by 24 and 22 meV, and the slope by 0.01 meV/K. PBEsol's own valence edge lies elsewhere, 0.14 eV further into the gap, which makes that edge's shift less sure. The sum's broadening, of 20 meV, makes the polar phonons' part of the slope a tenth or two too steep. Spin–orbit coupling is left out, which with Sb can change an edge and its shift."], "on_the_method": {"caveats": ["A second learned potential, PET-MAD, gives its own expansion, likewise of a structure that it relaxed, by which the gap in r²SCAN moves by −52 and −64 meV, with a slope of −0.094 meV/K. Such potentials' expansions are typically 10 to 20% off measurement, and they often err on which axis expands more."]}}, "run_times": {"this_calculation": ["The learned potential PET-OMAD, relaxation, and quasi-harmonic phonons in supercells (18-atom unit cell): 2.0 min on 4 vCPUs (Intel Xeon).", "Our DFT code, r²SCAN single point, 7 runs (18 atoms, 192 k-points): 16 to 21 s each on 4 vCPUs (Intel Xeon), summing to 2.2 min.", "Our DFT code, r²SCAN single point with band energies, 7 runs (18 atoms, 75 k-points, bands at 31 k-points): 13 to 16 s each on 4 vCPUs (Intel Xeon), summing to 1.7 min.", "The learned potential PET-MAD, relaxation, and quasi-harmonic phonons in supercells (18-atom unit cell): 2.3 min on 4 vCPUs (Intel Xeon)."]}}